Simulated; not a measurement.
{"guest": "O", "face": "NiAl(110)", "about": "O in place of Ni, from the face inwards. That bears on whether it gathers at the face of a growing film of NiAl, or is buried in it. The face was cut from the crystal with a = 2.88 Å, with Al and Ni outermost.", "method": "Plane-wave PAW DFT in VASP 6.6.1, with its usual datasets at 450 eV. rev-vdW-DF2 made the structures, from the proposals of the learned potential PET-MAD. RPBE, BEEF-vdW and r²SCAN+rVV10 are single points on those, with all lengths scaled to each one's own lattice. The face is an ideal one, in a small cell with no other defect, and energies are electronic unless they say otherwise. The slab is Al36Ni36, 10.3 Å thick with its lowest 24 atoms held, in a cell of 0.70 nm² by 23.7 Å. Its k-mesh is 3×3 for structures and 4×4 shifted for energies, which are extrapolated from a Gaussian smearing of 0.2 eV, and have a dipole correction. The slab's runs have no spin, and each state was tested for a magnet from one start in rev-vdW-DF2. Against rev-vdW-DF2's, lengths are +1.3% in RPBE, +0.7% in BEEF-vdW, -0.7% in r²SCAN+rVV10. The guest is counted from H2O less H2, in the gas, and the atom that it replaces from ferromagnetic solid Ni, which needn't be in equilibrium with this compound.", "search": "One Ni atom was replaced in each of 3 of its planes. At each site, PET-MAD relaxed 32 starts up to 1.5 Å off the site, and DFT the lowest one or two that stayed within 2.4 Å of it and left the other atoms on theirs. Any structure in which whole planes of the film had slid was set aside, even if lower, since these values are for the unfaulted film. The guest may be lower between the atoms, on top of the face, or where a neighbour has filled the site, none of which is sought here, and nor is any barrier.", "known_errors": ["Our check against measurements, mostly quoted ones, had only lone atoms in pure metals, with no halogen and only two on a lattice site. It added the interstitials' zero-point energies. For the deepest H's energy against the enthalpy of solution in the bulk, in 14 cases (H), rev-vdW-DF2 was off by a mean 0.11 eV (24% of their mean size), and by 21% in the changes between them, which met our mark. The first figure is 42% in RPBE, 52% in BEEF-vdW and 23% in r²SCAN+rVV10. For the face's state against the deepest, beside the enthalpy of segregation, in 15 cases (C, S, Si and H), rev-vdW-DF2 was off by a mean 0.29 eV (23% of their mean size), and by 56% in the changes between them, which missed our mark. The first figure is 25% in RPBE, 25% in BEEF-vdW and 30% in r²SCAN+rVV10. Those on a lattice site were off by 0.70 eV (50%) and 0.75 eV (79%), against measurements that we had marked beforehand as weak.", "In random samples, the differences between a case's states and tops moved by a mean 0.01 eV (1% of their mean size) and at most 0.10 eV, in 174 cases, with two more k-points each way in rev-vdW-DF2. Lone atoms' formation energies then moved by a mean 0.01 eV (1% of their mean size) and at most 0.14 eV, in 171 cases. The Bader charges' grid wasn't tested.", "Our DFT code, a second code with its own datasets, differed on the energies between states and tops by a mean 0.02 eV (1% of their mean size) and at most 0.14 eV, in 122 cases, and in r²SCAN+rVV10 by a mean 0.02 eV (1% of their mean size) and at most 0.15 eV, in 122 cases. It didn't repeat the formation energies.", "On lattice sites, a larger slab moved those differences in rev-vdW-DF2 by a mean 0.11 eV (13% of their mean size) and at most 0.53 eV, in 18 cases, and the formation energies by a mean 0.09 eV (5% of their mean size) and at most 0.59 eV, in 20 cases.", "Between the atoms, a larger slab moved those differences in rev-vdW-DF2 by a mean 0.08 eV (4% of their mean size) and at most 0.37 eV, in 9 cases, and the formation energies by a mean 0.05 eV (4% of their mean size) and at most 0.20 eV, in 9 cases.", "With three times the starts, on the same potential, 1 of 119 states and 1 of 15 tops were new or over 0.05 eV lower."], "sites": [{"site_under_the_outermost_atoms_Å": 0.2, "the_guest_lies": "beside or over the vacancy, rather than in it", "formation_energy_eV": {"rev-vdW-DF2": 0.19, "RPBE": 0.75, "BEEF-vdW": 0.46, "r²SCAN+rVV10": 0.2, "range": "0.56 eV, 140% of their mean size", "signs": "agree"}, "energy_over_that_at_4.2_Å_eV": {"rev-vdW-DF2": -0.9, "RPBE": -0.96, "BEEF-vdW": -1.02, "r²SCAN+rVV10": -1.06, "range": "0.16 eV, 16% of their mean size", "signs": "agree"}, "in_rev-vdW-DF2": {"move_off_the_site_Å": 1.29, "height_over_the_clean_face's_outermost_atoms_Å": 0.07, "nearest_neighbours_Å": {"Al": [1.93, 1.94, 2.08], "Ni": [1.98]}, "bader_charge_e": -1.59, "largest_move_of_a_film_atom_Å": 0.35, "it_and_its_neighbours_Å": "O 0.00 0.00 0.07; Al -1.78 -0.74 -0.06; Al 1.87 0.51 -0.05; Ni 0.65 -1.85 -0.17; Al 0.04 -0.12 -2.01"}}, {"site_under_the_outermost_atoms_Å": 2.1, "the_guest_lies": "beside or over the vacancy, rather than in it", "formation_energy_eV": {"rev-vdW-DF2": 1.07, "RPBE": 1.66, "BEEF-vdW": 1.41, "r²SCAN+rVV10": 1.27, "range": "0.59 eV, 44% of their mean size", "signs": "agree"}, "energy_over_that_at_4.2_Å_eV": {"rev-vdW-DF2": -0.02, "RPBE": -0.05, "BEEF-vdW": -0.07, "r²SCAN+rVV10": 0.02, "range": "0.09 eV, of values near zero", "signs": "too near zero to tell"}, "in_rev-vdW-DF2": {"move_off_the_site_Å": 1.17, "height_over_the_clean_face's_outermost_atoms_Å": -2.17, "nearest_neighbours_Å": {"Al": [1.96, 1.98, 1.99, 2.09], "Ni": [2.0]}, "bader_charge_e": -1.67, "largest_move_of_a_film_atom_Å": 0.29, "it_and_its_neighbours_Å": "O 0.00 0.00 -2.17; Al 0.07 -0.22 -4.12; Al 1.93 0.44 -2.11; Al -1.79 -0.86 -2.12; Ni 0.66 -1.89 -2.09; Al 0.06 -0.19 -0.08"}}, {"site_under_the_outermost_atoms_Å": 4.2, "the_guest_lies": "beside or over the vacancy, rather than in it", "formation_energy_eV": {"rev-vdW-DF2": 1.08, "RPBE": 1.7, "BEEF-vdW": 1.48, "r²SCAN+rVV10": 1.25, "range": "0.62 eV, 45% of their mean size", "signs": "agree"}, "in_rev-vdW-DF2": {"move_off_the_site_Å": 1.18, "height_over_the_clean_face's_outermost_atoms_Å": -4.17, "nearest_neighbours_Å": {"Al": [1.99, 1.99, 1.99, 2.0], "Ni": [2.0]}, "bader_charge_e": -1.7, "largest_move_of_a_film_atom_Å": 0.3, "it_and_its_neighbours_Å": "O 0.00 0.00 -4.17; Al 1.79 0.85 -4.16; Al -0.08 0.20 -2.19; Al -0.08 0.20 -6.15; Al -1.95 -0.45 -4.16; Ni -0.68 1.88 -4.16"}}], "doubts": ["Some of these results are doubtful; see the notes after them."], "notes_on_the_results": {"doubts": ["The state at 0.2 Å isn't the lowest that was found. A structure with the guest over 2.4 Å from the site lies 0.42 eV lower, in rev-vdW-DF2 on the structures' mesh, and such structures weren't sought for themselves.", "The state at 2.1 Å isn't the lowest that was found. A structure with the guest over 2.4 Å from the site lies 0.80 eV lower, in rev-vdW-DF2 on the structures' mesh, and such structures weren't sought for themselves."]}, "run_times": ["rev-vdW-DF2 single points on a crystal at several volumes in VASP, 2 runs (1 to 2 atoms): 356 to 381 s each on 16 vCPUs (AMD EPYC).", "RPBE single points on a crystal at several volumes in VASP, 2 runs (1 to 2 atoms): 28 to 41 s each on 16 vCPUs (AMD EPYC).", "BEEF-vdW single points on a crystal at several volumes in VASP, 2 runs (1 to 2 atoms): 380 to 385 s each on 16 vCPUs (AMD EPYC).", "r²SCAN+rVV10 single points on a crystal at several volumes in VASP, 2 runs (1 to 2 atoms): 86 to 106 s each on 16 vCPUs (AMD EPYC).", "a search with the learned potential PET-MAD, 4 runs (72 atoms): 53 to 99 s each on 16 vCPUs (AMD EPYC).", "rev-vdW-DF2 relaxation of a slab in VASP, with the learned potential PET-MAD choosing the steps, 9 runs (72 atoms): 704 to 2,371 s each on 16 vCPUs (AMD EPYC, Intel Xeon).", "rev-vdW-DF2 single point on a slab in VASP, with Bader's charges by critic2, 6 runs (72 atoms): 376 to 677 s each on 16 vCPUs (AMD EPYC, Intel Xeon).", "RPBE, BEEF-vdW and r²SCAN+rVV10 single points on a slab in VASP, 4 runs (72 atoms): 1,739 to 3,553 s each on 16 vCPUs (AMD EPYC).", "rev-vdW-DF2 test for spin in VASP, 4 runs (72 atoms): 1,270 to 2,748 s each on 16 vCPUs (AMD EPYC).", "rev-vdW-DF2 relaxation of a molecule, and its single points in four functionals, in VASP, 2 runs (2 to 3 atoms): 132 to 209 s each on 16 vCPUs (AMD EPYC)."]}